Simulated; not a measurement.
{"formula": "BaSr14La", "space_group": "P4/mmm", "property": "orbital make-up of the electronic states", "method": {"name": "r²SCAN, with Löwdin's projections of the states", "program": "our DFT code", "known_error": "In our tests on 61 crystals, our DFT code and VASP agreed within 0.05 eV on a centre and 1 point on a share nine times in ten, but another choice of orbitals often changes a share by 10 to 60% of itself, and typically moves a centre by 0.1 eV, or by 0.3 for an early metal's d and 0.7 for a metal's p."}, "notes": ["Our DFT code projects the states on free atoms' orbitals, made orthogonal by Löwdin's method, and our own script averages over energy, so counts and shares are approximate.", "A shell's centre is the mean energy of the middle 80% of its filled states, over all its element's atoms, and its marks are the means around their 10% and 90% points. Its count includes its share of the bonds, so a formally empty shell has one too.", "Energies are from the Fermi level, and states are counted down to −12 eV, or −17 for Ba 5p and La 5d. A shell may have gaps between its marks, so its centre is a mean and needn't be a level. Weight in a distant band can pull a mark far out, and the centre too.", "Densities of states are of both spins, and are converged to about 5%, except beside narrow peaks and in dips. Those at the Fermi level are averaged over about 0.1 eV, so beside a steep edge they take in its tail.", "The rest of the states lies in shells that aren't named, such as most elements' outer s, or in no orbital, as between the atoms. Most metals' empty p shells aren't projected on, so their neighbours' counts and shares take in part of that weight.", "The empty d shells of Ba and Sr are projected on for the shares, and not for the counts.", "The d shells of Ba, Sr and La are wide enough to take in part of the neighbours' states, so their weight in the filled states and at the Fermi level can be too high.", "The f shell of La is empty in the free atom, so its count is mixed in from other states, and its weight in the filled states and at the Fermi level depends much on the projection.", "These states are calculated without spin–orbit coupling, which would split Ba 5p."], "caution": "The crystal's structure or ground state is in some doubt; see the notes after the results.", "values": {"filled_shells": {"Ba 5p": {"electrons_per_atom": 6.0, "centre_eV": -14.7, "lower_mark_eV": -14.8, "upper_mark_eV": -14.6}, "La 5d": {"electrons_per_atom": 2.6, "centre_eV": -0.79, "lower_mark_eV": -1.5, "upper_mark_eV": -0.2}, "La 4f": {"electrons_per_atom": 0.1, "centre_eV": -0.38, "lower_mark_eV": -1.1, "upper_mark_eV": 0.0}}, "states_at_the_fermi_level_per_eV_per_atom": 0.84, "mean_states_per_eV_per_atom_in_ranges_from_the_fermi_level": {"−1.5 to 0 eV": 0.91, "−0.3 to 0 eV": 0.71, "0 to 0.3 eV": 1.12, "0 to 1.5 eV": 2.26}, "shares_at_the_fermi_level_percent": {"Sr 4d": 59, "La 5d": 13, "Ba 5d": 6, "La 4f": 1, "the rest": 20}, "states_at_the_fermi_level_per_eV_per_atom_of_its_element": {"Ba 5d": 0.82, "Sr 4d": 0.57, "La 5d": 1.82, "La 4f": 0.14}}, "structure": {"cell": {"a": 9.623, "c": 9.607}, "sites": [["Ba", "1a", 0, 0, 0], ["Sr", "1b", 0, 0, 0.5], ["Sr", "1d", 0.5, 0.5, 0.5], ["Sr", "2e", 0, 0.5, 0.5], ["Sr", "2f", 0, 0.5, 0], ["Sr", "8r", 0.2566, 0.2566, 0.2489], ["La", "1c", 0.5, 0.5, 0]], "relaxed_in": "r²SCAN", "starting_structure": "a calculated one from the Alexandria database"}, "ground_state": {"method": "r²SCAN", "program": "our DFT code", "energy_above_hull_meV_per_atom": 31, "magnetic_order": "ferromagnetic", "kind_of_order_is_decided_in_this_method": false}, "notes_on_the_results": {"notes": ["Within 1.5 eV of the Fermi level the density of states, per eV and atom and averaged over about 0.1 eV, is highest (4.70) at +1.05 eV. It stays above half of that from +0.83 to +1.23 eV. Within 1.5 eV of the Fermi level it is lowest (0.65) at −0.15 eV.", "The remaining notes are on the crystal's structure and ground state.", "The crystal's relaxation moved far from the starting structure.", "The magnetic order is undecided, since the orders that were compared may have ended in different structures or states. DFT often gives a metal weak moments that the real one lacks, so this one's may not be real."]}, "run_times": {"this_property": ["Our DFT code, r²SCAN single point with density of states, 8 runs (16 atoms, 7×7×7 k-mesh for the density of states, spin-polarised): from 5.5 min (4×4×4 k-mesh) to 12 min (6×6×6 k-mesh) on 16 vCPUs (AMD EPYC), summing to 73 min.", "Of these, the runs added for the analysis of the shells (methods run: r²SCAN) used 8.5 vCPU-hours.", "Of these, the runs added for the analysis of the Fermi level (methods run: r²SCAN) used 11 vCPU-hours.", "A calculation may also rest on runs that weren't added for it."]}}